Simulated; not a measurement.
{"formula": "ScRuRhIn", "space_group": "Pmmm", "property": "orbital make-up of the electronic states", "method": {"name": "r²SCAN, with Löwdin's projections of the states", "program": "our DFT code", "known_error": "In our tests on 61 crystals, our DFT code and VASP agreed within 0.05 eV on a centre and 1 point on a share nine times in ten, but another choice of orbitals often changes a share by 10 to 60% of itself, and typically moves a centre by 0.1 eV, or by 0.3 for an early metal's d and 0.7 for a metal's p."}, "notes": ["Our DFT code projects the states on free atoms' orbitals, made orthogonal by Löwdin's method, and our own script averages over energy, so counts and shares are approximate.", "A shell's centre is the mean energy of the middle 80% of its filled states, over all its element's atoms, and its marks are the means around their 10% and 90% points. Its count includes its share of the bonds, so a formally empty shell has one too.", "Energies are from the Fermi level, and states are counted down to −12 eV, or −17 for Sc 3d, In 5s and In 5p. A shell may have gaps between its marks, so its centre is a mean and needn't be a level. Weight in a distant band can pull a mark far out, and the centre too.", "Densities of states are of both spins, and are converged to about 5%, except beside narrow peaks and in dips. Those at the Fermi level are averaged over about 0.1 eV, so beside a steep edge they take in its tail.", "The rest of the states lies in shells that aren't named, such as most elements' outer s, or in no orbital, as between the atoms. Most metals' empty p shells aren't projected on, so their neighbours' counts and shares take in part of that weight.", "The d shell of Sc is wide enough to take in part of the neighbours' states, so its weight in the filled states and at the Fermi level can be too high.", "These states are calculated without spin–orbit coupling, which would split In 5p."], "values": {"filled_shells": {"Sc 3d": {"electrons_per_atom": 1.7, "centre_eV": -2.24, "lower_mark_eV": -4.3, "upper_mark_eV": -0.7}, "Ru 4d": {"electrons_per_atom": 7.6, "centre_eV": -1.64, "lower_mark_eV": -3.4, "upper_mark_eV": -0.5}, "Rh 4d": {"electrons_per_atom": 8.5, "centre_eV": -2.26, "lower_mark_eV": -3.6, "upper_mark_eV": -0.8}, "In 5s": {"electrons_per_atom": 1.0, "centre_eV": -6.43, "lower_mark_eV": -7.9, "upper_mark_eV": -3.4}, "In 5p": {"electrons_per_atom": 2.2, "centre_eV": -3.0, "lower_mark_eV": -5.5, "upper_mark_eV": -0.8}}, "states_at_the_fermi_level_per_eV_per_atom": 0.45, "mean_states_per_eV_per_atom_in_ranges_from_the_fermi_level": {"−1.5 to 0 eV": 1.22, "−0.3 to 0 eV": 0.58, "0 to 0.3 eV": 0.37, "0 to 1.5 eV": 0.27}, "shares_at_the_fermi_level_percent": {"Ru 4d": 33, "Rh 4d": 31, "Sc 3d": 12, "In 5p": 11, "In 5s": 1, "the rest": 11}, "states_at_the_fermi_level_per_eV_per_atom_of_its_element": {"Sc 3d": 0.23, "Ru 4d": 0.6, "Rh 4d": 0.56, "In 5s": 0.019, "In 5p": 0.21}}, "structure": {"cell": {"a": 3.282, "b": 4.444, "c": 4.467}, "sites": [["Sc", "1a", 0, 0, 0], ["Ru", "1f", 0.5, 0.5, 0], ["Rh", "1d", 0.5, 0, 0.5], ["In", "1g", 0, 0.5, 0.5]], "relaxed_in": "r²SCAN", "starting_structure": "a calculated one from the Alexandria database"}, "ground_state": {"method": "r²SCAN", "program": "our DFT code", "energy_above_hull_meV_per_atom": 1, "magnetic_order": "none"}, "notes_on_the_results": {"notes": ["Within 1.5 eV of the Fermi level the density of states, per eV and atom and averaged over about 0.1 eV, is highest (1.64) at −0.95 eV. Within 1.5 eV of the Fermi level it is lowest (0.12) at +1.00 eV."]}, "run_times": {"this_property": ["Our DFT code, r²SCAN single point with density of states (4 atoms, 704 k-points, 4,500-point k-mesh for the density of states): 37 s on 4 vCPUs (AMD EPYC)."]}}